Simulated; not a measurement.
{"formula": "LaZnIn5", "space_group": "P4/mmm", "property": "surface energy and work function", "of": {"face": "(1 0 0)", "termination": "half a plane of In, with LaZnIn2 at 2.43 Å beneath it as cut"}, "method": {"name": "r²SCAN on a slab", "program": "dft", "known_error": "In our r²SCAN tests, work functions were 0.2 eV too low on average and up to 0.7 (37 faces of 16 crystals), and five elements' mean surface energies within 21% of measurement; compounds' are untested."}, "notes": ["The surface stress is rough: in our test on one face of a metal, it went from 0.8 to 1.9 N/m with the mesh and the thickness.", "The cut leaves half of one plane on each side, and a face that ends in a whole plane can have very different values.", "The cut breaks 21.7 In–In (3.34 to 3.44 Å), 10.8 La–In (3.34 to 3.44 Å) and 5.4 Zn–In (2.86 Å) bonds per nm², for the two new faces together.", "The slab is bare and stoichiometric. A learned potential (PET-OMat) chose its cut and starting positions, from which r²SCAN relaxed it. A reconstruction may have been missed, and no other thickness was tried."], "structure": {"cell": {"a": 4.865, "c": 7.593}, "sites": [["La", "1a", 0, 0, 0], ["Zn", "1b", 0, 0, 0.5], ["In", "1c", 0.5, 0.5, 0], ["In", "4i", 0, 0.5, 0.3011]], "relaxed_in": "r²SCAN", "starting_structure": "a calculated one from the Alexandria database", "slab": {"atoms": 42, "thickness_A": 14.6, "surface_cell": {"a": 4.87, "b": 15.19, "gamma": 90.0}}}, "values": {"surface_energy_J_per_m2": 0.63, "work_function_eV": 4.07, "tensile_surface_stress_averaged_over_directions_N_per_m": 1.2, "outer_atoms_move_out_from_slab_middle_A": {"In": {"least": -0.25, "greatest": 0.05}}}, "ground_state": {"method": "r²SCAN", "program": "dft", "energy_above_hull_meV_per_atom": 37, "magnetic_order": "none"}, "notes_on_the_results": {"notes": ["Another cut of this face gives 0.62 J/m², as the mean of its two sides."]}, "run_times": {"this_property": ["The learned potential PET-OMat, first guess at the structure, which DFT may not use (7 atoms): 13 s on 4 vCPUs (AMD EPYC).", "The learned potential PET-OMat, screening and relaxations of candidate slabs, 3 runs (at most 112 atoms): from 34 s (1 face) to 4.5 min (13 faces) on 16 vCPUs (AMD EPYC), summing to 5.8 min.", "r²SCAN relaxation in a fixed cell, 5 runs (cell with vacuum): from 21 s (14 atoms, 64 k-points, 5 steps) to 2.5 min (35 atoms, 24 k-points, 6 steps) on 16 vCPUs, summing to 5.9 min.", "r²SCAN single point, 6 runs: from 9 s (14 atoms, 576 k-points) to 67 s (42 atoms, 48 k-points, cell with vacuum) on 16 vCPUs (AMD EPYC), summing to 3.0 min.", "r²SCAN single point, 4 runs: from 40 s (7 atoms, 1,296 k-points) to 2.6 min (7 atoms, 1,248 k-points) on 4 vCPUs (Intel Xeon), summing to 6.1 min.", "Together these used 4.3 vCPU-hours.", "These runs were for 5 cuts of its faces together."]}}